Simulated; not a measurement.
{"formula": "SnS", "space_group": "Pnma", "property": "the formation energy and the cohesive energy", "method": {"name": "the RPA on formation and cohesion, starting from the crystal as relaxed in r²SCAN+rVV10", "program": "VASP 6.6.1", "as_run": ["VASP calculated the energy by the RPA, with exact exchange, on r²SCAN's orbitals, for the structure that r²SCAN+rVV10 relaxed, and moved no atom."], "by_quantity": ["formation energy: RPA; from white Sn", "cohesive energy: RPA"], "in_general": "Exact exchange plus correlation in the random-phase approximation (RPA), on r²SCAN's orbitals, for the relaxed crystal, its elements and most free atoms, without vibrations. It takes metals and magnets. In our tests it missed 41 measured formation enthalpies by 0.05 eV per atom on average, and r²SCAN by 0.07. Twelve light insulators' cohesive energies were 0.1 to 0.4 eV per atom below the measurements in Goldzak et al. (2022). VASP gives the exchange and correlation energies. In a second check, our DFT code repeats them for the crystal and most elements, but no free atom. Our own scripts combine and extrapolate runs with several cutoffs, k-meshes, boxes and frozen cores.", "caveats": ["The error is judged from the changes with the k-mesh and from tests against a second program. The cohesive energy's error also has an allowance for the free atoms, which is largest, and partly a guess, for an open d shell. Both errors leave out the RPA's own error.", "The RPA's orbitals, r²SCAN's and not PBEsol's, were chosen here partly because they matched measured energies and volumes slightly better, in tests that may have included this crystal."]}, "notes": ["VASP calculated the energy by the RPA, with exact exchange, on r²SCAN's orbitals, for the structure that r²SCAN+rVV10 relaxed, and moved no atom.", "The error is judged from the changes with the k-mesh and from tests against a second program. The cohesive energy's error also has an allowance for the free atoms, which is largest, and partly a guess, for an open d shell. Both errors leave out the RPA's own error. Between two forms of one formula the elements cancel, which usually leaves an error of 0.01 to 0.025 eV per atom. The calculations went as far as 32 k-points for SnS."], "values": {"formation_energy_by_the_RPA_in_eV_per_atom": "-0.55 (from white Sn)", "cohesive_energy_by_the_RPA_in_eV_per_atom": 3.56}, "structure": {"cell": {"a": 11.177, "b": 3.956, "c": 4.444}, "sites": [["Sn", "4c", 0.1186, 0.25, 0.1289], ["S", "4c", 0.3501, 0.25, 0.0154]], "relaxed_in": "r²SCAN+rVV10", "starting_structure": "a measured one from the Crystallography Open Database"}, "notes_on_the_results": {"notes": ["Formation energy by the RPA: −0.55 ± 0.03 eV per atom, from white Sn (space group I4_1/amd) and orthorhombic S₈ (space group Fddd), whose energies were found beforehand. That form of S is over our size limit for this set-up of the RPA, so its energy is taken as that of rhombohedral S₆ (space group R-3), less the 40 meV per atom by which r²SCAN+rVV10 puts that above it. Solid Sn and S are as r²SCAN+rVV10 relaxed them.", "r²SCAN+rVV10 itself gives a formation energy of −0.522 eV per atom, from grey Sn (space group Fd-3m).", "Cohesive energy by the RPA: 3.56 ± 0.06 eV per atom, from free atoms, without zero-point motion. For comparison, it gives 3.28 for white Sn and 2.73 for orthorhombic S₈, in eV per atom.", "r²SCAN+rVV10 itself gives a cohesive energy of 3.79 eV per atom. All of these leave out spin–orbit coupling, which lowers a free atom of Sn, whose shell is open. That alone would make a measured cohesive energy lower, by up to about 0.16 eV per atom."], "on_the_method": {"uncertainty_of_the_calculation": {"formation energy": "0.03 eV per atom", "cohesive energy": "0.06 eV per atom"}}}, "run_times": {"this_calculation": ["Choice of k-meshes: 2 s on 4 vCPUs (Intel Xeon).", "VASP, r²SCAN ground state, 9 runs (8 atoms): from 15 s (15 k-points) to 99 s (432 k-points) on 16 vCPUs, summing to 4.5 min.", "VASP, RPA@r²SCAN total energy with its ground state (8 atoms, 6 k-points, 400 eV cutoff, all bands, 267 eV response cutoff): 24 min on 32 vCPUs (AMD EPYC).", "VASP, EXX@r²SCAN energy with its ground state, 2 runs (8 atoms, 9 k-points): 28 to 30 s each on 16 vCPUs (AMD EPYC).", "VASP, RPA@r²SCAN total energy at reduced cutoffs with its ground state (8 atoms, 6 k-points, 320 eV cutoff, bands to 220 eV, 150 eV response cutoff): 4.5 min on 16 vCPUs (Intel Xeon).", "VASP, RPA@r²SCAN total energy at reduced cutoffs with its ground state, 2 runs (8 atoms, 320 eV cutoff, bands to 220 eV, 150 eV response cutoff): 7.9 min (15 k-points) and 40 min (32 k-points) on 32 vCPUs (AMD EPYC).", "Together these used 41 vCPU-hours."]}}